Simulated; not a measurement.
{"formula": "CuMnGaO4", "space_group": "P4_122", "property": "Bader charges", "method": {"name": "r²SCAN+U (U = 3 eV on Cu and 1.7 eV on Mn), with Bader's analysis of the density", "program": "our DFT code", "known_error": "In our tests on over 100 crystals, our DFT code's and VASP's mean charges of an element differed by 0.01 e in the median, and by about 0.3 e at most, in perchlorates, where our DFT code's match a calculation with all the electrons."}, "notes": ["Sites are numbered by element in the order of the structure's list, and are given only where an element's atoms differ by 0.05 e or more.", "A Bader charge is not an oxidation state: in a salt it's usually smaller, and in an alloy it also counts how the atoms share the space.", "Our own script averages the atoms' charges, and gives any maximum of the density on a bond between two like atoms of a non-metal or metalloid to those atoms.", "The remaining notes are on the crystal's structure and ground state.", "In our tests on oxides, the gap in r²SCAN with a U missed measured ones by 0.5 eV on average, and was about as often too wide as too narrow.", "r²SCAN+U can choose the wrong magnetic order, or give one to a crystal that really has none."], "values": {"mean_charges_e": {"Cu": 0.86, "Mn": 1.94, "Ga": 1.98, "O": -1.2}, "charges_of_unlike_sites_e": {"O1": -1.17, "O2": -1.23}, "mean_basin_volumes_Å3": {"Cu": 12.3, "Mn": 7.0, "Ga": 7.1, "O": 11.4}}, "structure": {"cell": {"a": 5.889, "c": 8.317}, "sites": [["Cu", "4c", 0.2502, 0.2502, 0.375], ["Mn", "4a", 0, 0.2478, 0], ["Ga", "4b", 0.5, 0.2497, 0], ["O", "8d", 0.0245, 0.2438, 0.7673], ["O", "8d", 0.2438, 0.4671, 0.9878]], "relaxed_in": "r²SCAN+U (U = 3 eV on Cu and 1.7 eV on Mn)", "starting_structure": "a calculated one from the Open Quantum Materials Database"}, "ground_state": {"method": "r²SCAN+U", "program": "our DFT code", "energy_above_hull_meV_per_atom": 36, "magnetic_order": "ferromagnetic"}, "run_times": {"this_property": ["Our DFT code, r²SCAN+U single point with Bader charges (28 atoms, 192 k-points, spin-polarised): 67 s on 16 vCPUs (AMD EPYC)."]}}